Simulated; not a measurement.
{"capacitor": "A film of polar (Pca2₁) ZrO₂ (001), 8 cation planes thick, at the polar bulk's lattice, between Mo(110) electrodes, with 1/2 H added for each outermost cation at the top face", "model": "It's a periodic stack at 0 K, which starts as one domain with abrupt, coherent interfaces, though the search may move their outermost anions. One slab of the electrode joins the film's top to the next image's bottom, which shorts the capacitor. The cell's area is 80.0 Å², each plane has 6 of the film's cations, and the electrodes are strained onto it. Unless a change is named, the film starts stoichiometric, with each face ending in half of a plane of O, one for each outermost cation. Polarisation is counted from the cubic fluorite's, with every O kept between its two planes of cations.", "method": "Plane-wave PAW DFT in VASP 6.6.1 at 520 eV, with 2 irreducible k-points, Gaussian smearing of 0.15 eV and no spin. For each face the learned potential PET-MAD proposed structures, from a basin-hopping search of the registry and the outermost atoms' places, at one orientation of the electrode. Where it found several low ones, they were ranked by three DFT steps each, in a film of 6 cation planes whose middle was held as in the bulk. The whole stack's atoms and its third cell vector were then relaxed in r²SCAN+rVV10, with PET-MAD proposing the steps. Every other method is a single point on that structure. A barrier is the distance from the Fermi level to the film's band edge, extrapolated to its outermost cations along the straight line of the electrostatic potential at its middle's atoms, whose slope is the field. In a polar (001) fluorite that line is fitted with a tail from each face, which falls to 31% a plane, so its field is the one that the middle would have without the faces' distortions. r²SCAN+rVV10's edges are those of a crystal that repeats the film's middle, on a Γ-centred mesh and without spin–orbit coupling. Each other method's edges are those, moved by its difference from r²SCAN+rVV10 in the bulk. r²SCAN+rVV10, PBEsol, LDA and RPBE, whose gaps are too small, are each self-consistent in the whole stack, as is TASK, whose gap is wider. The values with HSE06's edges keep r²SCAN+rVV10's potential and Fermi level in the stack. The polarisation is the Berry phase of the crystal that repeats the middle, and the displacement field adds the electrons' response to the film's field, by PBEsol's optical permittivity. A layer's offset is null where it lacks a fifth or more of the bulk's anions. A contact is a pair within 1.2 times the sum of its covalent radii, and isn't a bond where anions lie between two metals.", "known_errors": "These ideal interfaces miss our marks against measured ones, which are rough, oxidised and full of defects. Our 52 barriers with HSE06's edges are a mean of 0.6 eV (28%) off, counting three that we couldn't calculate as wholly wrong, and their changes between electrodes 0.47 eV (94%), with 71% of signs right. In GaN the Fermi level always came out too near the valence band, by up to 1.2 eV. In our own tests, HSE06 in the whole stack differed from its edges alone by a mean of 0.15 eV, and by up to 0.7 (25%). An electrode twice as thick moved two stacks' barriers by up to 0.07 eV (3%), and Quantum ESPRESSO matched VASP's PBEsol barriers to a mean of 0.01 eV (under 1%). The barriers' changes on switching also miss our mark. Eight are a mean of 0.7 eV (130%) from measured ones, which is worse than guessing no change. SrRuO₃'s screening length on BaTiO₃ is 2.1 and 3.4 times two measured ones. An electrode twice as thick moved two stacks' changes by 0.05 eV (14 and 10%). The four built-in voltages that we checked against measurements were a mean of 1.3 V (about 190%) off, and two had the wrong sign. These energies have no measured values to be checked against. Faces of nearly the same energy can have very different barriers, and the search can miss a lower one. Between HfO₂, Hf₀.₅Zr₀.₅O₂ and ZrO₂ on one electrode, beyond the usual shift between those films, 30% of the barriers differed by over 0.25 eV (14% of their mean), and the worst by 2.5 eV, which can reverse the change on switching. So such a difference may come from the face that was found, and not from the film or electrode.", "numerical_checks": {"polarised_upwards": "The relaxation took 6 DFT points, and left a largest force of 0.027 eV/Å. With the faces' tails fitted, r²SCAN+rVV10's voltage across the film, as the top's barrier less the bottom's, is -0.10 V, where a plain line gives -0.26. A single point with spin ended with no moment over 0.05 µB. A finer k-mesh moves PBEsol's barriers by up to 0.006 eV (0.2% of its gap), and the voltage across the film from -0.076 to -0.069 V (by 9%).", "polarised_downwards": "The relaxation took 6 DFT points, and left a largest force of 0.016 eV/Å. With the faces' tails fitted, r²SCAN+rVV10's voltage across the film, as the top's barrier less the bottom's, is 0.16 V, where a plain line gives 0.30. A single point with spin ended with no moment over 0.05 µB. A finer k-mesh moves PBEsol's barriers by up to 0.026 eV (0.7% of its gap), and the voltage across the film from 0.137 to 0.113 V (by 17%)."}, "the_film's_bulk": {"lattice": "stress-free", "atoms_in_its_cell": 12, "that_cell's_r²SCAN+rVV10_edges_A": [5.269, 5.059, 5.081], "angles_deg": [90.0, 90.0, 90.0], "gaps_eV": {"r²SCAN+rVV10": 4.39, "PBEsol": 3.83, "LDA": 3.79, "RPBE": 3.93, "TASK": 5.1, "HSE06": 5.53}, "the_polar_phase's_r²SCAN+rVV10_polarisation_across_the_film_uC_per_cm2": 54.3, "its_PBEsol_optical_permittivity": 5.43}, "the_electrodes": {"crystal": "bcc Mo", "face": "Mo(110)", "r²SCAN+rVV10_bulk_a_b_c_A": [3.14, 3.14, 3.14], "principal_strains_to_fit_the_film_percent": [3.0, 1.2], "atomic_planes": 5, "atoms_in_its_first_plane": {"Mo": 11}}, "on_switching": {"about": "Each polarity has its own lowest interfaces, so these include any change in their bonding or registry, which a real electrode may not follow. The effective screening length is ε₀ times the barrier's change over the displacement field's, and is negative where that bonding outweighs the imperfect screening.", "the_bottom_electrode": {"electron_barrier_with_the_polarisation_pointing_away_less_towards_it_eV": {"r²SCAN+rVV10": 0.02, "PBEsol": 0.01, "LDA": 0.01, "RPBE": 0.0, "TASK": 0.03, "the_methods_agree_in_sign": "too close to tell", "PBEsol_on_a_finer_k-mesh": -0.02}, "r²SCAN+rVV10_effective_screening_length_A": 0.002}, "the_top_electrode": {"electron_barrier_with_the_polarisation_pointing_away_less_towards_it_eV": {"r²SCAN+rVV10": 0.24, "PBEsol": 0.21, "LDA": 0.21, "RPBE": 0.2, "TASK": 0.26, "the_methods_agree_in_sign": "yes", "PBEsol_on_a_finer_k-mesh": 0.2}, "r²SCAN+rVV10_effective_screening_length_A": 0.02}, "built-in_voltage_as_the_top's_electron_barrier_less_the_bottom's_interpolated_to_no_displacement_field_V": {"r²SCAN+rVV10": 0.03, "PBEsol": 0.03, "LDA": 0.03, "RPBE": 0.03, "TASK": 0.02, "the_methods_agree_in_sign": "too close to tell"}, "mean_of_the_two_electron_barriers_upwards_less_downwards_eV": {"r²SCAN+rVV10": -0.11, "PBEsol": -0.1, "LDA": -0.1, "RPBE": -0.1, "TASK": -0.11, "the_methods_agree_in_sign": "yes"}, "energy_polarised_upwards_less_downwards_J_per_m2": {"r²SCAN+rVV10": -0.13, "PBEsol": -0.14, "LDA": -0.14, "RPBE": -0.12, "the_methods_agree_in_sign": "yes", "PBEsol_on_a_finer_k-mesh": -0.14}, "r²SCAN+rVV10_voltage_on_the_top_electrode_that_would_make_both_equally_stable_to_first_order_V": 0.12}, "what_the_change_does": {"about": "These are against the same capacitor with no change. The changed face was searched afresh, so they include any change in its reconstruction or registry, which can outweigh a small change's own effect. The H comes from H₂ at 0 K, with no zero-point energy or correction of the molecule's binding.", "without_the_change": "It stays polar, with 98% of the bulk's polarisation across its middle.", "polarised_upwards": {"outcome": "It stays polar, with 97% of the bulk's polarisation across its middle.", "shift_of_the_top's_electron_barrier_eV": {"r²SCAN+rVV10": -0.07, "PBEsol": -0.06, "LDA": -0.05, "RPBE": -0.05, "TASK": -0.08, "the_methods_agree_in_sign": "too close to tell"}, "energy_of_the_change_eV_for_each_atom_added": {"r²SCAN+rVV10": -0.66, "PBEsol": -0.71, "LDA": -0.87, "RPBE": -0.38, "the_methods_agree_in_sign": "yes", "PBEsol_on_a_finer_k-mesh": -0.72}}, "polarised_downwards": {"outcome": "It stays polar, with 96% of the bulk's polarisation across its middle.", "shift_of_the_top's_electron_barrier_eV": {"r²SCAN+rVV10": 0.14, "PBEsol": 0.13, "LDA": 0.13, "RPBE": 0.13, "TASK": 0.15, "the_methods_agree_in_sign": "yes"}, "energy_of_the_change_eV_for_each_atom_added": {"r²SCAN+rVV10": -0.44, "PBEsol": -0.48, "LDA": -0.63, "RPBE": -0.18, "the_methods_agree_in_sign": "yes", "PBEsol_on_a_finer_k-mesh": -0.49}}}, "polarised_upwards": {"outcome": "It stays polar, with 97% of the bulk's polarisation across its middle.", "between_the_outermost_cation_planes_A": 17.7, "barriers_at_the_bottom_and_top_eV": {"HSE06's edges on r²SCAN+rVV10's line-up": {"for_electrons": [1.83, 1.73], "for_holes": [3.73, 3.83]}, "r²SCAN+rVV10": {"for_electrons": [1.42, 1.32], "for_holes": [3.0, 3.1]}, "PBEsol": {"for_electrons": [1.18, 1.11], "for_holes": [2.67, 2.74]}, "LDA": {"for_electrons": [1.14, 1.07], "for_holes": [2.67, 2.75]}, "RPBE": {"for_electrons": [1.23, 1.16], "for_holes": [2.72, 2.79]}, "TASK": {"for_electrons": [1.71, 1.59], "for_holes": [3.41, 3.53]}, "PBEsol_on_a_finer_k-mesh": {"for_electrons": [1.18, 1.11], "for_holes": [2.67, 2.74]}}, "upward_field_in_the_film_MV_per_cm": {"r²SCAN+rVV10": -0.6, "PBEsol": -0.4, "LDA": -0.4, "RPBE": -0.4, "TASK": -0.7}, "r²SCAN+rVV10_in_the_middle": {"upward_polarisation_of_its_structure_at_no_field_uC_per_cm2": 52.7, "upward_displacement_field_uC_per_cm2": 52.4, "strain_across_the_film_percent": -0.1}, "r²SCAN+rVV10_cation_planes_from_the_bottom": {"height_A": [0.0, 2.51, 5.06, 7.6, 10.15, 12.68, 15.22, 17.7], "cations'_offset_above_their_layer's_anions_A": [null, 0.27, 0.28, 0.28, 0.29, 0.29, 0.29, null], "that_offset_in_the_bulk_A": [0.29, 0.29, 0.29, 0.29, 0.29, 0.29, 0.29, 0.29], "states_at_the_Fermi_level_per_eV_and_cation": [0.091, 0.0057, 0.0003, 2.8e-05, 6e-05, 0.00072, 0.0081, 0.15], "cations'_mean_Bader_charge_e": [2.45, 2.68, 2.68, 2.68, 2.68, 2.68, 2.67, 2.35]}, "r²SCAN+rVV10_interfaces": {"bottom": {"outermost_cations_to_the_electrode's_first_plane_A": 2.79, "that_plane's_buckling_A": 0.27, "outermost_non-metals'_heights_beyond_those_cations_A": {"O": [1.15, 1.18, 1.23, 1.36, 1.36, 1.49]}, "contacts_from_the_film_to_the_electrode": [{"pair": "O–Mo", "per_nm2": 18.8, "shortest_and_mean_A": [2.06, 2.18]}, {"pair": "Zr–Mo", "per_nm2": 26.3, "shortest_and_mean_A": [2.94, 3.41]}], "Bader_charge_of_the_electrode's_nearer_half_e_per_nm2": 3.03, "outermost_non-metals'_mean_Bader_charges_e": {"O": -1.25}, "search": "PET-MAD relaxed 192 structures, and DFT tried 4. In J/m² over the chosen one they had 0.00, 0.04, 0.07, 0.21 in r²SCAN+rVV10, roughly, and 0.00, 0.04, 0.13, 0.20 on PET-MAD."}, "top": {"outermost_cations_to_the_electrode's_first_plane_A": 2.6, "that_plane's_buckling_A": 0.28, "outermost_non-metals'_heights_beyond_those_cations_A": {"H": [1.05, 1.31, 1.36], "O": [0.27, 0.33, 0.56, 0.81, 0.88, 0.88]}, "contacts_from_the_film_to_the_electrode": [{"pair": "H–Mo", "per_nm2": 6.3, "shortest_and_mean_A": [1.79, 1.9]}, {"pair": "O–Mo", "per_nm2": 11.3, "shortest_and_mean_A": [2.15, 2.19]}, {"pair": "Zr–Mo", "per_nm2": 27.5, "shortest_and_mean_A": [2.78, 3.28]}], "the_film_is_reconstructed_here": "Its atoms under the outermost cations lie up to 0.7 Å from the bulk's sites.", "Bader_charge_of_the_electrode's_nearer_half_e_per_nm2": 1.8, "outermost_non-metals'_mean_Bader_charges_e": {"H": -0.5, "O": -1.27}, "search": "PET-MAD relaxed 192 structures, and DFT tried 4. In J/m² over the chosen one they had 0.30, 0.00, 0.15, 0.17 in r²SCAN+rVV10, roughly, and -0.03, 0.00, 0.00, 0.10 on PET-MAD."}}, "r²SCAN+rVV10_structure": {"formula": "O96Zr48H3Mo55", "cell_A": [[5.269, 0.0, 0.0], [0.0, 15.177, 0.0], [-1.049, 1.248, 31.719]], "only_these_atoms_are_printed": "those from 0.7 Å inside the outermost cations' planes to 3.7 Å outside", "atoms_x_y_z_A": "Mo 0.67 14.73 -2.94; Mo 3.43 13.20 -2.93; Mo 2.13 6.34 -2.89; Mo 4.95 5.01 -2.85; Mo 3.89 10.64 -2.84; Mo 2.44 3.52 -2.75; Mo 1.54 9.35 -2.72; Mo 0.97 11.89 -2.72; Mo 3.01 0.78 -2.69; Mo 4.37 7.68 -2.67; Mo 5.21 2.10 -2.67; O 1.35 4.97 -1.49; O 4.15 3.69 -1.36; O 3.39 9.19 -1.36; O 0.73 13.49 -1.23; O 3.30 14.37 -1.18; O 0.66 8.34 -1.15; Zr 5.09 15.05 -0.07; Zr 2.47 7.68 -0.02; Zr 5.10 10.04 -0.01; Zr 2.44 12.76 -0.01; Zr 2.61 2.53 0.03; Zr 5.15 5.02 0.08; O 0.83 1.58 0.61; O 3.43 6.02 0.70; Zr 0.04 12.53 17.48; Zr 0.13 2.61 17.72; Zr 0.07 7.65 17.72; Zr 2.80 10.01 17.73; Zr 2.78 0.06 17.74; Zr 2.77 4.84 17.80; O 2.07 1.95 17.97; O 4.68 0.74 18.03; O 3.86 6.44 18.26; O 1.56 11.44 18.51; O 1.27 6.16 18.58; O 4.66 9.54 18.58; H 4.69 4.27 18.75; H 2.25 8.38 19.01; H 0.98 14.03 19.06; Mo 1.94 2.18 20.13; Mo 0.45 10.47 20.20; Mo 4.72 0.76 20.20; Mo 2.77 11.89 20.28; Mo 1.39 4.85 20.32; Mo 4.28 3.52 20.33; Mo 3.48 9.01 20.34; Mo 1.17 7.53 20.35; Mo 5.11 13.18 20.37; Mo 2.29 14.56 20.39; Mo 3.91 6.28 20.41"}}, "polarised_downwards": {"outcome": "It stays polar, with 96% of the bulk's polarisation across its middle.", "between_the_outermost_cation_planes_A": 17.73, "barriers_at_the_bottom_and_top_eV": {"HSE06's edges on r²SCAN+rVV10's line-up": {"for_electrons": [1.81, 1.97], "for_holes": [3.74, 3.58]}, "r²SCAN+rVV10": {"for_electrons": [1.4, 1.56], "for_holes": [3.01, 2.85]}, "PBEsol": {"for_electrons": [1.18, 1.32], "for_holes": [2.67, 2.53]}, "LDA": {"for_electrons": [1.13, 1.27], "for_holes": [2.67, 2.53]}, "RPBE": {"for_electrons": [1.23, 1.37], "for_holes": [2.71, 2.58]}, "TASK": {"for_electrons": [1.68, 1.85], "for_holes": [3.43, 3.27]}, "PBEsol_on_a_finer_k-mesh": {"for_electrons": [1.2, 1.32], "for_holes": [2.64, 2.53]}}, "upward_field_in_the_film_MV_per_cm": {"r²SCAN+rVV10": 0.9, "PBEsol": 0.8, "LDA": 0.8, "RPBE": 0.7, "TASK": 0.9}, "r²SCAN+rVV10_in_the_middle": {"upward_polarisation_of_its_structure_at_no_field_uC_per_cm2": -51.9, "upward_displacement_field_uC_per_cm2": -51.4, "strain_across_the_film_percent": 0.0}, "r²SCAN+rVV10_cation_planes_from_the_bottom": {"height_A": [0.0, 2.5, 5.03, 7.57, 10.11, 12.66, 15.21, 17.73], "cations'_offset_above_their_layer's_anions_A": [null, -0.28, -0.28, -0.28, -0.28, -0.28, -0.26, null], "that_offset_in_the_bulk_A": [-0.29, -0.29, -0.29, -0.29, -0.29, -0.29, -0.29, -0.29], "states_at_the_Fermi_level_per_eV_and_cation": [0.15, 0.0075, 0.00062, 4.8e-05, 2.3e-05, 0.00027, 0.0056, 0.083], "cations'_mean_Bader_charge_e": [2.28, 2.67, 2.68, 2.68, 2.68, 2.68, 2.68, 2.5]}, "r²SCAN+rVV10_interfaces": {"bottom": {"outermost_cations_to_the_electrode's_first_plane_A": 2.57, "that_plane's_buckling_A": 0.33, "outermost_non-metals'_heights_beyond_those_cations_A": {"O": [0.29, 0.39, 0.49, 0.86, 0.87, 1.13]}, "contacts_from_the_film_to_the_electrode": [{"pair": "O–Mo", "per_nm2": 11.3, "shortest_and_mean_A": [2.09, 2.16]}, {"pair": "Zr–Mo", "per_nm2": 27.5, "shortest_and_mean_A": [2.79, 3.24]}], "the_film_is_reconstructed_here": "Its atoms under the outermost cations lie up to 0.8 Å from the bulk's sites.", "Bader_charge_of_the_electrode's_nearer_half_e_per_nm2": 0.43, "outermost_non-metals'_mean_Bader_charges_e": {"O": -1.26}, "search": "PET-MAD relaxed 192 structures, and DFT tried 4. In J/m² over the chosen one they had 0.16, 0.07, 0.00, 0.05 in r²SCAN+rVV10, roughly, and -0.09, -0.02, 0.00, 0.00 on PET-MAD."}, "top": {"outermost_cations_to_the_electrode's_first_plane_A": 2.81, "that_plane's_buckling_A": 0.28, "outermost_non-metals'_heights_beyond_those_cations_A": {"H": [1.35, 1.41, 1.73], "O": [1.17, 1.17, 1.19, 1.25, 1.36, 1.41]}, "contacts_from_the_film_to_the_electrode": [{"pair": "H–Mo", "per_nm2": 8.8, "shortest_and_mean_A": [1.84, 1.96]}, {"pair": "O–Mo", "per_nm2": 17.5, "shortest_and_mean_A": [2.06, 2.17]}, {"pair": "Zr–Mo", "per_nm2": 27.5, "shortest_and_mean_A": [2.98, 3.46]}], "Bader_charge_of_the_electrode's_nearer_half_e_per_nm2": 4.34, "outermost_non-metals'_mean_Bader_charges_e": {"H": -0.49, "O": -1.24}, "search": "PET-MAD relaxed 192 structures, and DFT tried 4. In J/m² over the chosen one they had 0.00, 0.05, 0.03, 0.11 in r²SCAN+rVV10, roughly, and 0.00, 0.04, 0.04, 0.12 on PET-MAD."}}, "r²SCAN+rVV10_structure": {"formula": "O96Zr48H3Mo55", "cell_A": [[5.269, 0.0, 0.0], [0.0, 15.177, 0.0], [-2.211, -0.734, 31.754]], "only_these_atoms_are_printed": "those from 0.7 Å inside the outermost cations' planes to 3.7 Å outside", "atoms_x_y_z_A": "Mo 2.82 10.72 -2.74; Mo 5.25 12.11 -2.73; Mo 0.92 6.58 -2.61; Mo 2.21 13.46 -2.59; Mo 1.55 1.09 -2.58; Mo 1.24 3.82 -2.58; Mo 3.83 5.21 -2.57; Mo 3.95 2.43 -2.56; Mo 4.56 14.95 -2.48; Mo 0.53 9.34 -2.47; Mo 3.24 7.87 -2.41; O 4.10 11.21 -1.13; O 3.55 13.78 -0.87; O 3.80 3.80 -0.86; O 1.14 3.96 -0.49; O 0.66 9.35 -0.39; O 3.26 8.23 -0.29; Zr 5.22 2.43 -0.08; Zr 2.52 5.32 -0.08; Zr 2.51 0.18 -0.07; Zr 5.18 7.51 -0.02; Zr 2.55 10.10 0.06; Zr 5.07 12.67 0.20; O 1.86 4.07 17.05; Zr 2.73 12.56 17.69; Zr 0.22 0.10 17.70; Zr 0.10 10.24 17.70; Zr 2.87 2.38 17.75; Zr 2.77 7.54 17.77; Zr 0.20 5.10 17.78; O 4.35 11.80 18.90; O 1.94 0.77 18.90; O 4.56 1.60 18.92; O 1.65 11.01 18.98; H 1.27 13.50 19.08; O 1.84 5.94 19.09; O 4.49 7.04 19.14; H 3.83 4.32 19.15; H 3.96 14.23 19.46; Mo 2.25 14.32 20.40; Mo 1.01 7.41 20.44; Mo 4.37 3.10 20.46; Mo 0.02 12.86 20.51; Mo 3.12 11.20 20.51; Mo 3.64 8.57 20.54; Mo 3.77 5.72 20.55; Mo 0.77 9.90 20.59; Mo 1.43 4.42 20.61; Mo 4.69 0.36 20.66; Mo 1.94 1.85 20.68"}}, "run_times": ["r²SCAN+rVV10 relaxation of the film's bulk crystal in VASP (12 atoms): 608 s on 32 vCPUs (AMD EPYC).", "r²SCAN+rVV10, PBEsol, LDA, RPBE, TASK band edges of the film's bulk crystal in VASP (12 atoms): 92 s on 32 vCPUs (AMD EPYC).", "HSE06 band edges of the film's bulk crystal in VASP (12 atoms): 2,387 s on 32 vCPUs (AMD EPYC).", "r²SCAN+rVV10 Berry phases and PBEsol optical permittivity of the film's bulk crystal in VASP (12 atoms): 736 s on 32 vCPUs (AMD EPYC).", "r²SCAN+rVV10 relaxation of an electrode's bulk crystal in VASP (2 atoms): 164 s on 16 vCPUs (AMD EPYC).", "r²SCAN+rVV10 relaxation and single points of a molecule in VASP (2 atoms): 117 s on 16 vCPUs (AMD EPYC).", "search for an interface's structure with the learned potential PET-MAD, 4 runs (127 to 130 atoms): 561 to 770 s each on 32 vCPUs (AMD EPYC, Intel Xeon).", "first relaxation of a capacitor with the learned potential PET-MAD, 18 runs (163 to 202 atoms): 13 to 83 s each on 8 vCPUs (AMD EPYC, Intel Xeon).", "r²SCAN+rVV10 relaxation of a capacitor in VASP, with steps from PET-MAD, 19 runs (163 to 202 atoms): 1,320 to 6,405 s each on 32 vCPUs (AMD EPYC, Intel Xeon).", "r²SCAN+rVV10 single point of a capacitor in VASP, with Bader charges by critic2, 3 runs (199 to 202 atoms): 1,014 to 1,536 s each on 32 vCPUs (AMD EPYC, Intel Xeon).", "PBEsol, LDA, RPBE single points of a capacitor in VASP, 3 runs (199 to 202 atoms): 1,250 to 1,703 s each on 32 vCPUs (AMD EPYC).", "PBEsol single point of a capacitor in VASP, 3 runs (199 to 202 atoms): 841 to 1,177 s each on 32 vCPUs (AMD EPYC).", "r²SCAN+rVV10 single point of a capacitor with spin in VASP, 3 runs (199 to 202 atoms): 2,459 to 3,849 s each on 32 vCPUs (AMD EPYC).", "TASK single point of a capacitor in VASP, 3 runs (199 to 202 atoms): 1,115 to 1,677 s each on 32 vCPUs (AMD EPYC, Intel Xeon).", "r²SCAN+rVV10 band edges and Berry phase of a crystal that repeats the film's middle in VASP, 3 runs (12 atoms): 98 to 149 s each on 32 vCPUs (AMD EPYC)."]}